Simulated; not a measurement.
{"formula": "AgIn8Bi2", "space_group": "C2/m", "property": "Bader charges", "method": {"name": "r²SCAN, with Bader's analysis of the density", "program": "our DFT code", "known_error": "In our tests on over 100 crystals, our DFT code's and VASP's mean charges of an element differed by 0.01 e in the median, and by about 0.3 e at most, in perchlorates, where our DFT code's match a calculation with all the electrons."}, "notes": ["Sites are numbered by element in the order of the structure's list, and are given only where an element's atoms differ by 0.05 e or more.", "A Bader charge is not an oxidation state: in a salt it's usually smaller, and in an alloy it also counts how the atoms share the space.", "Our own script averages the atoms' charges, and gives any maximum of the density on a bond between two like atoms of a non-metal or metalloid to those atoms.", "Electrons between the atoms, as in an electride, count as an atom's unless the density has a maximum there.", "The values leave out spin–orbit coupling."], "caution": "The crystal's structure or ground state is in some doubt; see the notes after the results.", "values": {"mean_charges_e": {"Ag": -0.41, "In": 0.14, "Bi": -0.37}, "charges_of_unlike_sites_e": {"In1": 0.07, "In2": 0.21, "In3": 0.14, "In4": 0.16}, "mean_basin_volumes_Å3": {"Ag": 23.7, "In": 26.4, "Bi": 34.2}}, "structure": {"cell": {"a": 18.318, "b": 4.336, "c": 7.724, "beta": 98.72}, "sites": [["Ag", "2a", 0, 0, 0], ["In", "4i", 0.0825, 0, 0.4804], ["In", "4i", 0.1523, 0, 0.9748], ["In", "4i", 0.3353, 0, 0.7136], ["In", "4i", 0.4786, 0, 0.2344], ["Bi", "4i", 0.2994, 0, 0.279]], "relaxed_in": "r²SCAN", "starting_structure": "a calculated one from the Alexandria database"}, "ground_state": {"method": "r²SCAN", "program": "our DFT code", "energy_above_hull_meV_per_atom": 78, "magnetic_order": "none"}, "notes_on_the_results": {"notes": ["The remaining notes are on the crystal's structure and ground state.", "The crystal's relaxation moved far from the starting structure.", "Started from a learned potential's guess instead, DFT relaxes the crystal into another form, with space group C2/m and 28.26 Å³ per atom, which is 10 meV per atom lower, and which the energy above the hull doesn't count."]}, "run_times": {"this_property": ["Our DFT code, r²SCAN single point with Bader charges (11 atoms, 360 k-points): 19 s on 16 vCPUs (AMD EPYC)."]}}